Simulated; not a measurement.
{"formula": "Ba2Pt3RhO12", "space_group": "R-3m", "property": "electric field gradients and quadrupole couplings", "method": {"name": "r²SCAN", "program": "dft", "known_error": "In our tests on 74 crystals, none a known magnet or with a U, 83 quadrupole couplings lay typically 10% from the measured ones, but small ones can be far off, and in four salts with nearly degenerate d orbitals Fe's Mössbauer splittings were mostly 1.6 to 3 times too large."}, "notes": ["The gradients are for atoms at rest. Vzz is the tensor's principal value of largest size. A coupling is the size of eQVzz/h, for the isotope's tabulated quadrupole moment Q (Stone, IAEA, INDC(NDS)-0833, 2021). A site's number counts its element's sites in the structure's order.", "Spin–orbit coupling is left out, which can move the gradients at and beside Pt. In our tests it moved some heavy elements' by next to nothing, and Bi's in Bi₂Se₃ by over half.", "The gradients are those of the magnetic state, whose order, uneven filling of the orbitals or slight distortion can give a site a gradient or an asymmetry that the structure's symmetry forbids. Where it makes a site's atoms differ, the largest is given. An NQR line leaves out the hyperfine field of that order, which would split it.", "The remaining notes are on the crystal's structure and ground state.", "Without a U, r²SCAN can turn an insulating oxide or halide with moments into a metal.", "The magnetic orders were compared without spin–orbit coupling, which is strong on Pt and Rh, and can change which is lowest.", "r²SCAN can give a metal moments that are too large, or that the real one lacks, and can choose the wrong order."], "caution": "Some of these results are doubtful; see the notes after them.", "values": {"sites": {"Ba": {"Vzz_1e21_V_per_m2": -0.25, "asymmetry": 0.0, "isotope": "137Ba", "quadrupole_coupling_size_MHz": 1.4, "highest_NQR_line_MHz": 0.701}, "Pt": {"Vzz_1e21_V_per_m2": null}, "Rh": {"Vzz_1e21_V_per_m2": -11.3, "asymmetry": 0.0}, "O1": {"Vzz_1e21_V_per_m2": 10.2, "asymmetry": 0.4, "Vzz_axis": "at right angles to c", "isotope": "17O", "quadrupole_coupling_size_MHz": 6.34, "highest_NQR_line_MHz": 1.85}, "O2": {"Vzz_1e21_V_per_m2": 9.08, "asymmetry": 0.06, "Vzz_axis": "at 33° to its shortest bond (to Rh)", "isotope": "17O", "quadrupole_coupling_size_MHz": 5.62, "highest_NQR_line_MHz": 1.69}}}, "structure": {"cell": {"a": 7.032, "c": 17.333}, "sites": [["Ba", "6c", 0, 0, 0.3707], ["Pt", "9d", 0.5, 0, 0.5], ["Rh", "3a", 0, 0, 0], ["O", "18h", 0.1391, 0.8609, 0.1967], ["O", "18h", 0.1379, 0.8621, 0.9445]], "relaxed_in": "r²SCAN", "starting_structure": "a calculated one from the Alexandria database"}, "ground_state": {"method": "r²SCAN", "program": "dft", "energy_above_hull_meV_per_atom": 65, "magnetic_order": "ferromagnetic"}, "notes_on_the_results": {"notes": ["In 10²¹ V/m², Vzz comes out as −6.21 (asymmetry 0.02) at Pt. That isn't given as a value, since it's what is left of large parts that cancel, on which our codes have disagreed.", "By Löwdin's projections, O1's p orbital along the axis of Vzz holds 1.46 electrons, and the two across it 1.69 each on average; O2's p orbital along the axis of Vzz holds 1.47 electrons, and the two across it 1.68 each on average. These counts move charge from anions to cations, so they compare only between sites with like neighbours, and to about 0.03 electron. In our tests such counts followed large changes of a gradient, but not always those of about 10%.", "At Ba and Rh, a coarser mesh of k-points may change the gradient by up to a quarter, or by 0.04 × 10²¹ V/m² where it is small.", "The remaining notes are on the crystal's structure and ground state.", "The Rh ions lie on a symmetry axis and, by a rough count from the net moment, may have their d level partly filled, and no run started from a Jahn–Teller distortion that alternates from ion to ion. So r²SCAN could have missed a gap that needs such a distortion, or an order of the orbitals or charges.", "Spin–orbit coupling takes the ground state's density of states at the Fermi level from 0.26 to 0.44 per eV per atom."]}, "run_times": {"this_property": ["r²SCAN single point with electric field gradients, 2 runs (18 atoms, spin-polarised): 39 s (7×7×7 k-mesh) and 44 s (9×9×9 k-mesh) on 16 vCPUs (AMD EPYC).", "r²SCAN single point (18 atoms, 392 k-points, spin-polarised): 49 s on 16 vCPUs (AMD EPYC).", "Together these used 35 vCPU-minutes."]}}